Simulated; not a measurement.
{"formula": "Fe4Ni5", "space_group": "I4/mmm", "property": "phonon-limited electrical resistivity", "method": {"name": "Harmonic phonons and their coupling to each spin's electrons by linear response in PBEsol, without spin–orbit coupling, and then the Boltzmann equation with the spins held in the ground state's order, whose result our own script scales to the converged plasma energies", "program": "dft", "known_error": "It leaves out magnons and disorder of the spins, and in our tests it gave 0.24 to 0.79 times the measured resistivities of seven magnets that are ordered at 300 K, and Fe's current a polarisation of 21%, against 77% measured in a film (arXiv:2412.20531)."}, "notes": ["Its metals are perfectly ordered here, and a real alloy of them may not be. The resistivity is the ordered model's. Scattering by disorder is left out, and can far outweigh the phonons', so the disordered alloy's may be many times higher.", "The mesh of phonons stands for a supercell 15 Å wide.", "The resistivity that is given without an axis is the inverse of the conductivity's mean over directions, any mean free path is a mean too, and each plasma energy a root mean square.", "The current is shared between the spins by Ziman's formula, as if only phonons scattered, and no collision flipped a spin.", "Magnons and disorder of the spins are left out. They add to the resistivity and mix the two spins' currents, the more so the nearer the ordering temperature is, which isn't calculated here.", "A magnet's phonons are interpolated plainly, with no correction from the mesh for the Fermi surface, which can put λ a fifth or more off.", "These numbers are for spins that are held in order, which can itself make directions differ. If the real crystal orders only below 300 K, or not at all, then at 300 K its current isn't polarised, and any disordered moments may scatter more than the phonons do.", "It's in PBEsol since we don't run r²SCAN's linear response on magnets.", "The remaining notes are on the crystal's structure and ground state.", "r²SCAN puts the magnetic metals Cr, Fe and Co too low in energy beside many of their compounds, so one that has been made can seem unstable, most of all where that element is among its competing phases.", "r²SCAN can give a metal moments that are too large, or that the real one lacks, and can choose the wrong order."], "caution": "Some of these results are doubtful; see the notes after them.", "values": {"resistivity_300K_microohm_cm": 2.7, "resistivity_by_axis_300K_microohm_cm": {"a": 2.6, "c": 2.7}, "current_weighted_mean_free_path_300K_nm": 56, "currents_spin_polarisation_towards_the_majority_percent": 98, "carriers_by_spin": {"majority": {"plasma_energy_eV": 5.2, "states_at_fermi_level_per_eV_per_atom": 0.16, "electron_phonon_coupling_lambda": 0.076, "transport_electron_phonon_coupling": 0.07}, "minority": {"plasma_energy_eV": 2.0, "states_at_fermi_level_per_eV_per_atom": 0.92, "electron_phonon_coupling_lambda": 0.84, "transport_electron_phonon_coupling": 0.86}}}, "structure": {"cell": {"a": 7.621, "c": 3.467}, "sites": [["Fe", "8i", 0.3248, 0, 0], ["Ni", "2a", 0, 0, 0], ["Ni", "8h", 0.3353, 0.3353, 0]], "relaxed_in": "r²SCAN", "starting_structure": "a calculated one from the Alexandria database"}, "ground_state": {"method": "r²SCAN", "program": "dft", "energy_above_hull_meV_per_atom": 30, "magnetic_order": "ferromagnetic"}, "notes_on_the_results": {"notes": ["The values aren't for the structure given, but for the one to which it relaxes again in PBEsol, where its volume is 3.4% smaller. The moments within its atoms' spheres are 15% below the ground state's, and its net moment is 13.57 μB per formula unit, against the ground state's 15.53.", "Any mean free path isn't scaled to the converged plasma energies, and its convergence wasn't checked. With an eighth of the points on the mesh for the Fermi surface, the resistivity differs by up to 5%. For any spin that carries much of the current, the full mesh's density of states is within 3% of the converged one. The phonons' own mesh wasn't refined."]}, "run_times": {"this_property": ["PBEsol single point, 2 runs (9 atoms, spin-polarised): 9 s (81 k-points) and 39 s (1,029 k-points) on 4 vCPUs (Intel Xeon).", "PBEsol relaxation (9 atoms, 375 k-points, spin-polarised, 6 steps): 33 s on 4 vCPUs (Intel Xeon).", "PBEsol DFPT electron–phonon coupling with its ground state and Boltzmann resistivity (9 atoms, 192 k-points, 24-point q-mesh, 5,184-point fine k- and q-mesh, spin-polarised): 1.8 h on 60 vCPUs (Intel Xeon).", "Together these used 108 vCPU-hours."]}}